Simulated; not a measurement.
{"formula": "Fe3Al5O12", "space_group": "C2/m", "property": "relaxed structure and formation energy", "method": {"name": "r²SCAN+U (U = 2.5 eV on Fe)", "program": "dft", "known_error": "On oxides and halides with a U in our tests, it missed measured formation enthalpies by 0.03 eV per atom and volumes by 1% on average. Its competing phases and elements may have used any of our builds. Put on one zero, their energies agreed within 0.13 meV per atom in nine of ten, but about one magnetic run in fifty ended in another state."}, "notes": ["A learned potential took the relaxation's first steps, and DFT finished it. No distortion of lower symmetry was looked for, except any that an order of spins or orbitals brings, so the crystal may be unstable against one.", "The hull is built from a list of measured and predicted phases of these elements, in the same method. Most of those were relaxed by a learned potential and then loosely by DFT, which in a few left the potential's cell as it was.", "The energies of the metals with a U, and of O₂, F₂ and Cl₂, each have a shift that is fitted to measured formation enthalpies.", "A label such as Fe1 counts that element's sites, in the structure's order.", "The formation energy is relative to Fe's fitted energy, fcc Al and O₂'s fitted energy.", "In our tests on oxides, the gap in r²SCAN with a U missed measured ones by 0.5 eV on average, and was about as often too wide as too narrow.", "r²SCAN+U can choose the wrong magnetic order, or give one to a crystal that really has none."], "values": {"formation_energy_eV_per_atom": -2.7, "energy_above_hull_meV_per_atom": 62, "band_gap_eV": 2.49, "density_g_per_cm3": 4.15, "volume_Å3_per_atom": 9.88, "magnetic_order": "antiferromagnetic", "kind_of_order_is_decided_in_this_method": true, "net_moment_μB_per_formula_unit": 0.0, "dimensions_of_bonding": 3, "is_polar": false, "nearest_neighbours_Å": {"Fe–O": 1.82, "Al–O": 1.83}, "neighbours": {"Fe1 and Fe3": "4 O at 1.84 to 1.97 Å [FeO₄ tetrahedron, angles 105 to 115°]", "Fe2": "4 O (1 at 1.82, 2 at 1.94 and 1 at 1.96 Å) [FeO₄ tetrahedron]", "Al1, Al2, Al3 and Al4": "6 O at 1.83 to 1.98 Å [AlO₆ octahedron, angles 80 to 99°]", "O1, O3, O5, O6 and O9": "3 Al at 1.89 to 1.98 Å and 1 Fe at 1.93 to 1.97 Å", "O2, O4, O7 and O8": "2 Al at 1.83 to 1.91 Å and 1 Fe at 1.82 to 1.86 Å"}, "shortest_distances_of_other_pairs_Å": {"Al–Al": 2.82, "Fe–Al": 3.29, "Fe–Fe": 3.37}, "lowest_mixture_of_other_formulas": [{"formula": "Al2O3", "space_group": "R-3c", "share_of_atoms": 0.625, "formation_energy_eV_per_atom": -3.397, "structure_is_from": "the Materials Project"}, {"formula": "Fe2O3", "space_group": "R-3c", "share_of_atoms": 0.375, "formation_energy_eV_per_atom": -1.703, "structure_is_from": "the Materials Project"}], "energy_above_that_mixture_meV_per_atom": 62}, "structure": {"cell": {"a": 9.913, "b": 5.716, "c": 13.953, "beta": 90.22}, "sites": [["Fe", "4i", 0.0046, 0, 0.1208], ["Fe", "4i", 0.3294, 0, 0.2063], ["Fe", "4i", 0.3338, 0, 0.4537], ["Al", "4e", 0.25, 0.25, 0], ["Al", "4i", 0.1649, 0, 0.6643], ["Al", "4i", 0.3403, 0, 0.8385], ["Al", "8j", 0.0818, 0.2465, 0.336], ["O", "4i", 0.0005, 0, 0.7401], ["O", "4i", 0.1617, 0, 0.4002], ["O", "4i", 0.1817, 0, 0.9209], ["O", "4i", 0.322, 0, 0.0756], ["O", "4i", 0.3342, 0, 0.595], ["O", "4i", 0.4834, 0, 0.7488], ["O", "8j", 0.0806, 0.2422, 0.5998], ["O", "8j", 0.1026, 0.259, 0.0848], ["O", "8j", 0.2402, 0.2803, 0.2529]], "relaxed_in": "r²SCAN+U (U = 2.5 eV on Fe)", "before_relaxation": {"source": "a calculated one from the Alexandria database", "space_group": "C2/m", "cell": {"a": 10.022, "b": 5.777, "c": 14.106, "beta": 90.22}, "sites": [["Fe", "4i", 0.0052, 0, 0.1208], ["Fe", "4i", 0.3294, 0, 0.2064], ["Fe", "4i", 0.334, 0, 0.4532], ["Al", "4e", 0.25, 0.25, 0], ["Al", "4i", 0.1646, 0, 0.6644], ["Al", "4i", 0.3399, 0, 0.8384], ["Al", "8j", 0.082, 0.2465, 0.3359], ["O", "4i", 0.0002, 0, 0.7402], ["O", "4i", 0.1619, 0, 0.3998], ["O", "4i", 0.181, 0, 0.9211], ["O", "4i", 0.322, 0, 0.0755], ["O", "4i", 0.334, 0, 0.5946], ["O", "4i", 0.483, 0, 0.749], ["O", "8j", 0.0803, 0.2422, 0.6002], ["O", "8j", 0.1033, 0.2591, 0.0851], ["O", "8j", 0.2405, 0.2807, 0.253]]}}, "notes_on_the_results": {"notes": ["Through its 4 O, Fe1 shares corners with 10 Al. Through its 4 O, Fe2 shares corners with 11 Al. Through its 4 O, Fe3 shares corners with 9 Al. Through its 6 O, Al1 shares edges with 4 Al, and corners with 6 Fe. Through their 6 O, Al2 to Al4 each share edges with 5 Al, and corners with 6 Fe.", "No other structure of this formula was found to lie lower.", "Occupations of the d shells' natural orbitals, out of 1 for each spin, with U = 2.5 eV on Fe: Fe1, majority 1.00 × 2, 0.99 × 3 and minority 0.24, 0.21, 0.18, 0.12, 0.09; Fe2, majority 1.00 × 2, 0.99 × 3 and minority 0.25, 0.19, 0.18, 0.11, 0.09; Fe3, majority 1.00 × 2, 0.99 × 3 and minority 0.22 × 2, 0.19, 0.11 × 2.", "Whether the band gap is direct is left open, since the calculated cell, of 80 atoms, is nearly 6 copies of a smaller one, whose bands it folds together."]}, "run_times": {"relaxation_and_ground_state": ["The learned potential PET-OMat, first guess at the structure, which DFT may not use (40 atoms): 11 s on 4 vCPUs (AMD EPYC).", "r²SCAN+U single point, 50 runs (spin-polarised): from 8 s (40 atoms, 24 k-points) to 67 s (80 atoms, 60 k-points) on 16 vCPUs (AMD EPYC), summing to 13 min.", "r²SCAN+U single point (40 atoms, 24 k-points, light settings): 18 s on 4 vCPUs (AMD EPYC).", "r²SCAN+U relaxation (40 atoms, 24 k-points, spin-polarised, 5 steps): 20 s on 16 vCPUs (AMD EPYC).", "r²SCAN+U single point with band energies, 2 runs (80 atoms, 60 k-points, bands at 42 k-points, spin-polarised): 2.1 to 2.6 min each on 16 vCPUs (AMD EPYC).", "Together these used 4.9 vCPU-hours."]}}